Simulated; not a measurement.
{"material": "amorphous BaSiO₃ on SiGe", "family": "amorphous insulators on silicon, germanium and other cubic channels", "design": {"channel": "SiGe", "host": "Ba", "guest": "Si", "share": 0.5, "nitrogen": 0}, "what": "one periodic stack of amorphous BaSiO₃ and SiGe(001), with two interfaces", "formula": "Ba24Ge44O88Si68", "method": "A stack is periodic, with two abrupt interfaces on SiGe(001), and has no native oxide, interlayer, hydrogen or fixed charge. The insulator has just enough extra anions to take the electrons of the faces' cut bonds. The channel is an unstrained, ordered cell of eight atoms, and not a random alloy. The insulator was melted and quenched between the faces by the learned potential PET-MAD, with every mass set to 25 u, under restraints that keep the channel whole, its back bonds free of anions, the anions apart and the film unpolarised. Then r²SCAN relaxed it for up to about eight steps at one k-point, with the channel's inner planes held, and lined up the two sides by the potentials at their atoms. The insulator's edges are medians over 6 cells of the glass alone, which PET-MAD quenched and r²SCAN relaxed. They are from PBE0 with 1/ε∞ of exact exchange, in one snapshot of PET-MAD's zero-point and 300 K vibrations. The channel's edges are HSE06's at r²SCAN's lattice, with the valence edge raised as spin–orbit coupling raises r²SCAN's. The code is our DFT code, but for the channel's lattice and spin–orbit shift and the glass's ε∞, which are VASP's.", "check_against_measurements": {"summary": "This method failed its check, against internal photoemission from one group on 12 channels and photoemission from seven groups on silicon. Between channels, a change in the insulator's conduction edge over the channel's valence edge was 0.68 eV off (root mean square), where 0.5 was allowed and predicting no change gives 0.70. A change of insulator was 0.69 eV off for electrons, against 0.64, and 0.87 for holes, against 0.92. Without silica, both were about twice as far off as predicting no change. Against internal photoemission, the conduction edges of insulators other than silica lay 0.5 eV too low on silicon, on average, and 0.5 eV too high on germanium. Barriers for holes were 0.7 eV too high on average, and Al₂O₃'s and HfO₂'s on silicon 0.9 to 2.3 eV too high. Nine of the alloy channels weren't compared, SiGe among them. The channel's gap, which the barrier for electrons subtracts, is unchecked, as are the density, the permittivity and the bonds.", "properties": {}}, "caveats": ["The potential feels no long-range field, and it sets where the ions near the interface end up, and so the interface's dipole. Melting eight pairs again in r²SCAN moved their mean barriers by up to 0.7 eV, and the standard errors leave that out.", "A stack has a gap if r²SCAN gives it over 0.3 eV at its one k-point. The others are averaged in, and the mean is unsound if they are the majority.", "By our own rule, a cell is partly crystallised if its cations' strongest Bragg peak is over half a perfect crystal's. Glassy ones have 0.15 to 0.4 of it, and some lie between.", "The hybrid's gaps of these glasses can miss those of real films by about 2 eV either way. Silica's is 9.9 eV against a measured 8.9 (Afanas'ev and Stesmans, 2000)."], "this_stack": {"electron_barrier_ev": 2.509, "hole_barrier_ev": 3.514, "r2scan_gap_at_one_k_point_ev": 1.06}, "mean_of_all_stacks": {"electron_barrier_ev": 2.45, "hole_barrier_ev": 3.574, "percent_with_a_gap": 60.0}, "partly_crystallised": false, "strongest_bragg_peak_of_the_cations": 0.165, "mean_atom_of_the_channel_faces": {"bonds_to_insulator_anions": 2.0, "bonds_to_insulator_cations": 0.0, "bonds_along_the_face": 0.0, "share_with_under_four_bonds": 0.0}, "largest_force_left_ev_angstrom": 0.073, "quench_ps": 13.8, "structure_from_learned_potential": {"lattice_angstrom": [[11.106, 0.0, 0.0], [0.0, 11.106, 0.0], [0.0, 0.0, 36.088]], "sites_fractional": [["Si", 0.9832, 0.9822, 0.3899], ["Ge", 0.2818, 0.2863, 0.3911], ["Si", 0.0313, 0.5232, 0.3881], ["Ge", 0.2333, 0.7404, 0.3808], ["Si", 0.5191, 0.0222, 0.3818], ["Ge", 0.7404, 0.2267, 0.3874], ["Si", 0.5, 0.4787, 0.3785], ["Ge", 0.7771, 0.7713, 0.3863], ["Si", 0.1297, 0.3806, 0.3493], ["Ge", 0.3774, 0.1348, 0.3478], ["Si", 0.1134, 0.8815, 0.3466], ["Ge", 0.3843, 0.6244, 0.3454], ["Si", 0.6298, 0.3624, 0.3442], ["Ge", 0.8845, 0.1186, 0.3481], ["Si", 0.6266, 0.8771, 0.3473], ["Ge", 0.8875, 0.6228, 0.3483], ["Si", 0.0062, 0.2514, 0.3104], ["Ge", 0.2468, 0.0043, 0.3097], ["Si", 0.0027, 0.7505, 0.3077], ["Ge", 0.2485, 0.5022, 0.3079], ["Si", 0.5027, 0.2477, 0.3066], ["Ge", 0.7498, 0.0031, 0.3082], ["Si", 0.5066, 0.7525, 0.3083], ["Ge", 0.7506, 0.5016, 0.3093], ["Si", 0.1223, 0.125, 0.2693], ["Ge", 0.3778, 0.375, 0.2693], ["Si", 0.1223, 0.625, 0.2693], ["Ge", 0.3778, 0.875, 0.2693], ["Si", 0.6223, 0.125, 0.2693], ["Ge", 0.8778, 0.375, 0.2693], ["Si", 0.6223, 0.625, 0.2693], ["Ge", 0.8778, 0.875, 0.2693], ["Si", 0.0027, 0.0, 0.2308], ["Ge", 0.2472, 0.25, 0.2308], ["Si", 0.0027, 0.5, 0.2308], ["Ge", 0.2472, 0.75, 0.2308], ["Si", 0.5027, 0.0, 0.2308], ["Ge", 0.7472, 0.25, 0.2308], ["Si", 0.5027, 0.5, 0.2308], ["Ge", 0.7472, 0.75, 0.2308], ["Si", 0.1223, 0.375, 0.1923], ["Ge", 0.3778, 0.125, 0.1923], ["Si", 0.1223, 0.875, 0.1923], ["Ge", 0.3778, 0.625, 0.1923], ["Si", 0.6223, 0.375, 0.1923], ["Ge", 0.8778, 0.125, 0.1923], ["Si", 0.6223, 0.875, 0.1923], ["Ge", 0.8778, 0.625, 0.1923], ["Si", 0.0027, 0.25, 0.1539], ["Ge", 0.2472, 0.0, 0.1539], ["Si", 0.0027, 0.75, 0.1539], ["Ge", 0.2472, 0.5, 0.1539], ["Si", 0.5027, 0.25, 0.1539], ["Ge", 0.7472, 0.0, 0.1539], ["Si", 0.5027, 0.75, 0.1539], ["Ge", 0.7472, 0.5, 0.1539], ["Si", 0.1223, 0.125, 0.1154], ["Ge", 0.3778, 0.375, 0.1154], ["Si", 0.1223, 0.625, 0.1154], ["Ge", 0.3778, 0.875, 0.1154], ["Si", 0.6223, 0.125, 0.1154], ["Ge", 0.8778, 0.375, 0.1154], ["Si", 0.6223, 0.625, 0.1154], ["Ge", 0.8778, 0.875, 0.1154], ["Si", 0.9976, 0.0059, 0.0797], ["Ge", 0.2548, 0.2476, 0.0751], ["Si", 0.006, 0.5028, 0.0745], ["Ge", 0.2492, 0.7475, 0.0752], ["Si", 0.5025, 0.9946, 0.0766], ["Ge", 0.7464, 0.2532, 0.0772], ["Si", 0.5066, 0.4963, 0.0762], ["Ge", 0.752, 0.7441, 0.0761], ["Si", 0.1363, 0.3821, 0.037], ["Ge", 0.3862, 0.1166, 0.0353], ["Si", 0.1016, 0.8741, 0.0425], ["Ge", 0.4008, 0.6329, 0.0374], ["Si", 0.6188, 0.3642, 0.0362], ["Ge", 0.8869, 0.138, 0.0408], ["Si", 0.6193, 0.864, 0.0389], ["Ge", 0.8888, 0.6348, 0.0332], ["Si", 0.0364, 0.234, 0.0024], ["Ge", 0.2222, 0.9999, 0.0052], ["Si", 0.9585, 0.8113, 0.9955], ["Ge", 0.2635, 0.521, 0.9993], ["Si", 0.5356, 0.2081, 0.9952], ["Ge", 0.7464, 0.0068, 0.01], ["Si", 0.542, 0.7247, 0.9926], ["Ge", 0.7445, 0.5035, 0.0013], ["O", 0.8451, 0.8424, 0.6447], ["O", 0.9808, 0.4754, 0.4264], ["O", 0.0005, 0.0898, 0.7349], ["O", 0.4997, 0.775, 0.9541], ["O", 0.3018, 0.9506, 0.8138], ["O", 0.1301, 0.6299, 0.4005], ["Ba", 0.5233, 0.25, 0.6546], ["O", 0.1514, 0.5163, 0.6537], ["O", 0.8331, 0.2018, 0.8395], ["O", 0.2302, 0.7266, 0.917], ["O", 0.4415, 0.1271, 0.8457], ["Si", 0.3709, 0.3413, 0.9334], ["O", 0.4027, 0.3992, 0.4022], ["O", 0.6656, 0.4559, 0.5713], ["O", 0.2616, 0.3204, 0.625], ["O", 0.6758, 0.1164, 0.7569], ["O", 0.7093, 0.7662, 0.5877], ["O", 0.2019, 0.9704, 0.8803], ["O", 0.6184, 0.1162, 0.3986], ["Si", 0.1771, 0.3715, 0.6615], ["O", 0.2442, 0.2694, 0.4371], ["Si", 0.5876, 0.3411, 0.5603], ["O", 0.6375, 0.6135, 0.9833], ["O", 0.7255, 0.3557, 0.6697], ["O", 0.5625, 0.6069, 0.4771], ["O", 0.1579, 0.388, 0.7857], ["O", 0.491, 0.4807, 0.8063], ["O", 0.1901, 0.9512, 0.7236], ["O", 0.9975, 0.5115, 0.9263], ["Si", 0.636, 0.07, 0.5727], ["Ba", 0.2107, 0.1786, 0.7522], ["O", 0.8928, 0.308, 0.9027], ["Ba", 0.8729, 0.473, 0.6081], ["O", 0.0248, 0.969, 0.6707], ["Si", 0.5745, 0.8294, 0.7847], ["Ba", 0.0814, 0.1297, 0.9115], ["O", 0.3029, 0.6231, 0.8257], ["Ba", 0.0626, 0.6507, 0.4753], ["O", 0.5239, 0.4778, 0.6756], ["O", 0.6549, 0.0193, 0.5317], ["Ba", 0.0167, 0.2632, 0.4563], ["Ba", 0.5279, 0.6274, 0.614], ["O", 0.6964, 0.5236, 0.7257], ["O", 0.2985, 0.7004, 0.6398], ["Ba", 0.7566, 0.7626, 0.7082], ["O", 0.0137, 0.5822, 0.803], ["Si", 0.0266, 0.436, 0.7982], ["O", 0.4611, 0.3529, 0.5872], ["Ba", 0.1612, 0.7489, 0.7737], ["O", 0.715, 0.8002, 0.7853], ["Si", 0.3531, 0.8329, 0.5203], ["O", 0.7181, 0.0029, 0.6043], ["Ba", 0.3715, 0.4367, 0.483], ["O", 0.2288, 0.6636, 0.7086], ["O", 0.6434, 0.112, 0.9851], ["O", 0.5337, 0.9244, 0.8176], ["Si", 0.4083, 0.8469, 0.4375], ["O", 0.3331, 0.4567, 0.9601], ["O", 0.444, 0.0969, 0.7744], ["O", 0.4355, 0.7562, 0.5482], ["O", 0.1497, 0.1298, 0.8269], ["O", 0.1207, 0.1211, 0.9869], ["O", 0.4668, 0.259, 0.9592], ["Ba", 0.8773, 0.276, 0.7162], ["O", 0.2553, 0.2693, 0.9188], ["Ba", 0.6132, 0.5374, 0.9067], ["O", 0.1298, 0.4405, 0.4979], ["Si", 0.427, 0.0274, 0.8147], ["Ba", 0.0727, 0.1324, 0.6067], ["O", 0.8878, 0.8767, 0.4033], ["O", 0.7613, 0.4261, 0.853], ["O", 0.5243, 0.6651, 0.856], ["Si", 0.1817, 0.7664, 0.9561], ["Si", 0.3525, 0.0454, 0.5774], ["O", 0.4955, 0.0568, 0.587], ["Ba", 0.285, 0.3233, 0.8465], ["O", 0.2565, 0.4207, 0.5569], ["O", 0.4954, 0.0942, 0.7039], ["O", 0.85, 0.9052, 0.9845], ["O", 0.5957, 0.5409, 0.4067], ["Ba", 0.3727, 0.9035, 0.6762], ["O", 0.0495, 0.5576, 0.5566], ["Ba", 0.6162, 0.2649, 0.8194], ["Si", 0.4474, 0.6143, 0.8213], ["Si", 0.5511, 0.0586, 0.7431], ["O", 0.0486, 0.3045, 0.6584], ["O", 0.2741, 0.807, 0.4252], ["O", 0.0265, 0.9001, 0.601], ["Si", 0.7158, 0.8614, 0.6211], ["O", 0.3267, 0.9659, 0.5401], ["O", 0.4472, 0.3909, 0.8987], ["Ba", 0.388, 0.5086, 0.7338], ["O", 0.1875, 0.6586, 0.9869], ["Ba", 0.1755, 0.7392, 0.58], ["O", 0.9132, 0.3893, 0.7741], ["O", 0.7888, 0.4389, 0.9572], ["Ba", 0.7611, 0.5663, 0.7936], ["O", 0.4874, 0.7094, 0.7844], ["O", 0.5408, 0.3183, 0.5185], ["O", 0.2819, 0.0011, 0.6131], ["Ba", 0.403, 0.8534, 0.8934], ["O", 0.2592, 0.3453, 0.6972], ["O", 0.7791, 0.2511, 0.4335], ["Si", 0.6708, 0.487, 0.6827], ["O", 0.4294, 0.8658, 0.4816], ["O", 0.609, 0.8422, 0.6508], ["O", 0.0024, 0.3841, 0.8426], ["Ba", 0.8782, 0.0053, 0.7949], ["Ba", 0.087, 0.6287, 0.8724], ["O", 0.7279, 0.719, 0.4321], ["O", 0.2299, 0.7659, 0.5094], ["O", 0.0697, 0.8991, 0.822], ["Ba", 0.6117, 0.1495, 0.4745], ["Si", 0.1735, 0.9895, 0.8369], ["O", 0.7295, 0.5883, 0.6555], ["Si", 0.3178, 0.321, 0.5836], ["O", 0.3032, 0.1844, 0.5671], ["O", 0.0371, 0.316, 0.5589], ["O", 0.0342, 0.7972, 0.9569], ["Si", 0.046, 0.9623, 0.717], ["O", 0.0396, 0.0577, 0.4222], ["O", 0.0645, 0.7348, 0.654], ["O", 0.9651, 0.8549, 0.7343], ["O", 0.2466, 0.8988, 0.9667], ["O", 0.9802, 0.2985, 0.9661], ["Si", 0.1895, 0.6543, 0.6662], ["Si", 0.9918, 0.8601, 0.6418], ["Si", 0.9195, 0.4003, 0.9377], ["Si", 0.8709, 0.3291, 0.8575], ["O", 0.6578, 0.2173, 0.5762], ["O", 0.4989, 0.7472, 0.4207], ["Si", 0.5973, 0.6496, 0.4369], ["Ba", 0.6514, 0.7732, 0.5222], ["O", 0.5487, 0.9059, 0.7453], ["Si", 0.1073, 0.4311, 0.5427], ["O", 0.4508, 0.9754, 0.4198]]}, "structure_after_r2scan": {"lattice_angstrom": [[11.106, 0.0, 0.0], [0.0, 11.106, 0.0], [0.0, 0.0, 36.088]], "sites_fractional": [["Si", 0.9817, 0.9802, 0.3886], ["Ge", 0.2783, 0.2852, 0.3903], ["Si", 0.0289, 0.5202, 0.3862], ["Ge", 0.2296, 0.7363, 0.3798], ["Si", 0.5178, 0.0203, 0.3817], ["Ge", 0.7363, 0.2281, 0.3867], ["Si", 0.4964, 0.4774, 0.378], ["Ge", 0.7752, 0.7715, 0.3857], ["Si", 0.1288, 0.3782, 0.3483], ["Ge", 0.3748, 0.132, 0.3481], ["Si", 0.1124, 0.8777, 0.3462], ["Ge", 0.3826, 0.6247, 0.3455], ["Si", 0.6267, 0.362, 0.3438], ["Ge", 0.882, 0.1195, 0.3481], ["Si", 0.6246, 0.875, 0.3474], ["Ge", 0.8843, 0.6232, 0.3481], ["Si", 0.0046, 0.2501, 0.3097], ["Ge", 0.2453, 0.0017, 0.3093], ["Si", 0.0007, 0.7492, 0.3072], ["Ge", 0.2483, 0.5013, 0.3075], ["Si", 0.5002, 0.2457, 0.3065], ["Ge", 0.7481, 0.0019, 0.3081], ["Si", 0.5051, 0.7515, 0.3079], ["Ge", 0.7492, 0.5005, 0.3088], ["Si", 0.1223, 0.125, 0.2693], ["Ge", 0.3778, 0.375, 0.2693], ["Si", 0.1223, 0.625, 0.2693], ["Ge", 0.3778, 0.875, 0.2693], ["Si", 0.6223, 0.125, 0.2693], ["Ge", 0.8778, 0.375, 0.2693], ["Si", 0.6223, 0.625, 0.2693], ["Ge", 0.8778, 0.875, 0.2693], ["Si", 0.0027, 0.0, 0.2308], ["Ge", 0.2472, 0.25, 0.2308], ["Si", 0.0027, 0.5, 0.2308], ["Ge", 0.2472, 0.75, 0.2308], ["Si", 0.5027, 0.0, 0.2308], ["Ge", 0.7472, 0.25, 0.2308], ["Si", 0.5027, 0.5, 0.2308], ["Ge", 0.7472, 0.75, 0.2308], ["Si", 0.1223, 0.375, 0.1923], ["Ge", 0.3778, 0.125, 0.1923], ["Si", 0.1223, 0.875, 0.1923], ["Ge", 0.3778, 0.625, 0.1923], ["Si", 0.6223, 0.375, 0.1923], ["Ge", 0.8778, 0.125, 0.1923], ["Si", 0.6223, 0.875, 0.1923], ["Ge", 0.8778, 0.625, 0.1923], ["Si", 0.0027, 0.25, 0.1539], ["Ge", 0.2472, 0.0, 0.1539], ["Si", 0.0027, 0.75, 0.1539], ["Ge", 0.2472, 0.5, 0.1539], ["Si", 0.5027, 0.25, 0.1539], ["Ge", 0.7472, 0.0, 0.1539], ["Si", 0.5027, 0.75, 0.1539], ["Ge", 0.7472, 0.5, 0.1539], ["Si", 0.1223, 0.125, 0.1154], ["Ge", 0.3778, 0.375, 0.1154], ["Si", 0.1223, 0.625, 0.1154], ["Ge", 0.3778, 0.875, 0.1154], ["Si", 0.6223, 0.125, 0.1154], ["Ge", 0.8778, 0.375, 0.1154], ["Si", 0.6223, 0.625, 0.1154], ["Ge", 0.8778, 0.875, 0.1154], ["Si", 0.9979, 0.0053, 0.0796], ["Ge", 0.2544, 0.2469, 0.0751], ["Si", 0.0059, 0.5024, 0.0744], ["Ge", 0.2492, 0.7465, 0.0755], ["Si", 0.5011, 0.994, 0.0765], ["Ge", 0.7468, 0.2526, 0.0774], ["Si", 0.5063, 0.496, 0.0763], ["Ge", 0.751, 0.7438, 0.0762], ["Si", 0.1349, 0.3795, 0.0364], ["Ge", 0.3829, 0.1141, 0.0348], ["Si", 0.101, 0.8715, 0.0425], ["Ge", 0.3975, 0.6302, 0.0372], ["Si", 0.6178, 0.3618, 0.0362], ["Ge", 0.8861, 0.1366, 0.0404], ["Si", 0.6168, 0.8622, 0.0389], ["Ge", 0.8855, 0.6316, 0.033], ["Si", 0.0339, 0.2324, 0.0017], ["Ge", 0.2187, 0.9963, 0.0046], ["Si", 0.9561, 0.8073, 0.9966], ["Ge", 0.2644, 0.5149, 0.9988], ["Si", 0.5342, 0.2053, 0.9957], ["Ge", 0.7449, 0.0043, 0.011], ["Si", 0.5383, 0.7221, 0.993], ["Ge", 0.7413, 0.5005, 0.0012], ["O", 0.8217, 0.8367, 0.6434], ["O", 0.9763, 0.4705, 0.4242], ["O", 0.9761, 0.0837, 0.7328], ["O", 0.4939, 0.7682, 0.954], ["O", 0.2799, 0.9524, 0.8108], ["O", 0.1291, 0.6243, 0.3999], ["Ba", 0.4869, 0.2545, 0.6558], ["O", 0.1306, 0.5069, 0.653], ["O", 0.8161, 0.2022, 0.8384], ["O", 0.2218, 0.7197, 0.9166], ["O", 0.4177, 0.1272, 0.8443], ["Si", 0.3705, 0.3339, 0.9333], ["O", 0.3994, 0.3976, 0.4017], ["O", 0.6395, 0.4508, 0.5721], ["O", 0.2369, 0.3104, 0.6238], ["O", 0.657, 0.1134, 0.7549], ["O", 0.6858, 0.7599, 0.5868], ["O", 0.1837, 0.9583, 0.8784], ["O", 0.6175, 0.1144, 0.3978], ["Si", 0.1546, 0.3619, 0.6606], ["O", 0.2412, 0.2698, 0.4367], ["Si", 0.5634, 0.3356, 0.5602], ["O", 0.6345, 0.6114, 0.9839], ["O", 0.696, 0.3503, 0.6686], ["O", 0.5625, 0.6045, 0.4768], ["O", 0.1466, 0.3896, 0.7841], ["O", 0.472, 0.4781, 0.8067], ["O", 0.167, 0.9466, 0.7219], ["O", 0.9919, 0.5051, 0.924], ["Si", 0.6126, 0.0661, 0.5715], ["Ba", 0.1833, 0.1725, 0.7523], ["O", 0.8852, 0.3024, 0.9018], ["Ba", 0.8459, 0.4665, 0.6068], ["O", 0.0032, 0.9603, 0.6687], ["Si", 0.5545, 0.8272, 0.7846], ["Ba", 0.0756, 0.1258, 0.9112], ["O", 0.2837, 0.6201, 0.8253], ["Ba", 0.0391, 0.6382, 0.4739], ["O", 0.4996, 0.4791, 0.6785], ["O", 0.6368, 0.0197, 0.5302], ["Ba", 0.011, 0.2572, 0.454], ["Ba", 0.5057, 0.6218, 0.6128], ["O", 0.6861, 0.5163, 0.7252], ["O", 0.2743, 0.6942, 0.6385], ["Ba", 0.7324, 0.7582, 0.7068], ["O", 0.9974, 0.5799, 0.8019], ["Si", 0.0133, 0.4341, 0.7969], ["O", 0.4356, 0.3443, 0.5864], ["Ba", 0.1404, 0.7497, 0.7719], ["O", 0.695, 0.797, 0.7858], ["Si", 0.3331, 0.8248, 0.5187], ["O", 0.6936, 0.9968, 0.6031], ["Ba", 0.3541, 0.4367, 0.4815], ["O", 0.2038, 0.656, 0.7076], ["O", 0.6418, 0.109, 0.9856], ["O", 0.5131, 0.9246, 0.8169], ["Si", 0.4046, 0.845, 0.4368], ["O", 0.3381, 0.4529, 0.9595], ["O", 0.4259, 0.0966, 0.7728], ["O", 0.4154, 0.7505, 0.5474], ["O", 0.1316, 0.13, 0.8285], ["O", 0.1175, 0.1187, 0.9865], ["O", 0.4668, 0.2527, 0.959], ["Ba", 0.8468, 0.2704, 0.7156], ["O", 0.2526, 0.2625, 0.9202], ["Ba", 0.5988, 0.5402, 0.9079], ["O", 0.1096, 0.4309, 0.4973], ["Si", 0.4059, 0.0278, 0.8131], ["Ba", 0.0477, 0.1251, 0.606], ["O", 0.8839, 0.8775, 0.4029], ["O", 0.7522, 0.4275, 0.8536], ["O", 0.5046, 0.6633, 0.8562], ["Si", 0.1759, 0.7597, 0.956], ["Si", 0.3281, 0.0384, 0.5754], ["O", 0.4713, 0.0491, 0.5843], ["Ba", 0.2664, 0.3284, 0.8475], ["O", 0.2321, 0.4163, 0.5568], ["O", 0.4764, 0.0866, 0.7021], ["O", 0.8481, 0.9011, 0.9855], ["O", 0.5923, 0.5383, 0.4064], ["Ba", 0.3507, 0.8992, 0.6736], ["O", 0.0247, 0.553, 0.5542], ["Ba", 0.5963, 0.2662, 0.8229], ["Si", 0.4285, 0.6123, 0.8213], ["Si", 0.5318, 0.055, 0.7417], ["O", 0.0263, 0.2947, 0.6586], ["O", 0.2721, 0.8058, 0.4233], ["O", 0.0032, 0.89, 0.5991], ["Si", 0.6922, 0.8561, 0.6199], ["O", 0.3003, 0.9566, 0.5388], ["O", 0.4445, 0.3805, 0.8975], ["Ba", 0.3527, 0.4981, 0.7361], ["O", 0.1865, 0.6525, 0.9867], ["Ba", 0.1545, 0.7319, 0.578], ["O", 0.9019, 0.3848, 0.7724], ["O", 0.7836, 0.4369, 0.9564], ["Ba", 0.747, 0.5624, 0.7927], ["O", 0.4671, 0.7078, 0.7846], ["O", 0.5196, 0.3158, 0.5181], ["O", 0.2588, 0.9959, 0.6117], ["Ba", 0.3908, 0.8522, 0.8941], ["O", 0.24, 0.3339, 0.6956], ["O", 0.7734, 0.2518, 0.4331], ["Si", 0.6477, 0.4827, 0.6828], ["O", 0.4149, 0.8604, 0.4815], ["O", 0.5862, 0.8369, 0.6499], ["O", 0.9909, 0.3808, 0.8411], ["Ba", 0.854, 0.0031, 0.7933], ["Ba", 0.072, 0.6349, 0.8712], ["O", 0.7277, 0.7151, 0.4313], ["O", 0.2126, 0.7546, 0.5072], ["O", 0.0483, 0.9015, 0.8196], ["Ba", 0.6025, 0.1551, 0.4729], ["Si", 0.154, 0.9875, 0.8357], ["O", 0.7046, 0.5829, 0.6548], ["Si", 0.2926, 0.3129, 0.5822], ["O", 0.2776, 0.1771, 0.5651], ["O", 0.0136, 0.3122, 0.5593], ["O", 0.0285, 0.789, 0.9576], ["Si", 0.0228, 0.9564, 0.7149], ["O", 0.0394, 0.0533, 0.4213], ["O", 0.0401, 0.7251, 0.6526], ["O", 0.9428, 0.8489, 0.7327], ["O", 0.2404, 0.8937, 0.9657], ["O", 0.9752, 0.2953, 0.9653], ["Si", 0.1662, 0.6463, 0.6649], ["Si", 0.9687, 0.8508, 0.64], ["Si", 0.9127, 0.3957, 0.9366], ["Si", 0.8595, 0.3272, 0.8568], ["O", 0.6342, 0.2127, 0.5762], ["O", 0.4982, 0.7461, 0.4212], ["Si", 0.5965, 0.6468, 0.4365], ["Ba", 0.6314, 0.7776, 0.5212], ["O", 0.53, 0.9025, 0.745], ["Si", 0.0843, 0.4252, 0.5419], ["O", 0.4516, 0.9738, 0.4203]]}, "definitions": "The barrier for holes is the channel's valence edge less the insulator's, and that for electrons is the insulator's conduction edge less the channel's. By our own rule, the glass's valence edge passes over one filled level for every 20 anions, which in oxides usually puts it 0.2 to 0.7 eV under the highest, and with nitrogen can put it further. Its conduction edge passes over up to as many empty levels that are spread over fewer than ten atoms.", "run_times": ["r²SCAN and HSE06 on the channel's crystal in our DFT code (8 atoms): 40 s on 16 vCPUs (AMD EPYC).", "melt, quench and vibrations of the glass with PET-MAD, 6 runs (105 atoms): 1,019 to 1,570 s each on 4 vCPUs (AMD EPYC, Intel Xeon).", "r²SCAN relaxation of the glass in our DFT code, 6 runs (105 atoms): 133 to 418 s each on 16 vCPUs (AMD EPYC).", "levels of the glass in our DFT code, once with HSE06 and twice with dielectric-dependent PBE0, 6 runs (105 atoms): 228 to 705 s each on 16 vCPUs (AMD EPYC, Intel Xeon).", "melt and quench of the insulator on the channel with PET-MAD, 10 runs (224 atoms): 584 to 1,225 s each on 16 vCPUs (AMD EPYC, Intel Xeon).", "r²SCAN relaxation of the stack in our DFT code, 10 runs (224 atoms): 192 to 566 s each on 16 vCPUs (Intel Xeon)."]}